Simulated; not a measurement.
{"formula": "K3Pb2Cl8", "space_group": "P-1", "property": "relaxed structure and formation energy", "method": {"name": "r²SCAN+rVV10", "program": "dft", "known_error": "On compounds with a large volume per atom in our tests, it missed measured formation enthalpies by 0.06 eV per atom and volumes by 1.7% on average. Its competing phases and elements may have used one too. Put on one zero, their energies agreed within 0.13 meV per atom in nine of ten, but about one magnetic run in fifty ended in another state."}, "notes": ["A learned potential took the relaxation's first steps, and DFT finished it. No distortion of lower symmetry was looked for, except any that an order of spins or orbitals brings, so the crystal may be unstable against one.", "The values with spin–orbit coupling rest on a further run, with no atom moved and the spins started along c. All the others leave it out. In our tests on four compounds of Pb, formation energies lay 0.12 eV per atom below measured enthalpies on average without the coupling, and 0.03 below with it.", "The hull is built from a list of measured and predicted phases of these elements, in the same method. Most of those were relaxed by a learned potential and then loosely by DFT, which in a few left the potential's cell as it was.", "Without spin–orbit coupling, which lowers free atoms of Tl, Pb, Bi and Po, the cohesive energy is too high.", "A label such as K1 counts that element's sites, in the structure's order.", "The formation energy is relative to bcc K, fcc Pb and Cl₂ molecules.", "Our list of phases has no other structure of this formula, so none was compared.", "Its gap is called direct or indirect in the zone of the magnetic cell, which is twice as large as the crystal's primitive cell and folds its bands.", "r²SCAN+rVV10 can choose the wrong magnetic order, or give one to a crystal that really has none."], "caution": "Some of these results are doubtful; see the notes after them.", "structure": {"cell": {"a": 8.508, "b": 8.82, "c": 8.733, "alpha": 60.51, "beta": 60.46, "gamma": 62.06}, "sites": [["K", "1a", 0, 0, 0], ["K", "1d", 0.5, 0, 0], ["K", "1g", 0, 0.5, 0.5], ["Pb", "1c", 0, 0.5, 0], ["Pb", "1e", 0.5, 0.5, 0], ["Cl", "2i", 0.2159, 0.2877, 0.785], ["Cl", "2i", 0.231, 0.2845, 0.2174], ["Cl", "2i", 0.2358, 0.7115, 0.7896], ["Cl", "2i", 0.2689, 0.7325, 0.2156]], "relaxed_in": "r²SCAN+rVV10", "before_relaxation": {"source": "a calculated one from the Materials Project", "space_group": "P-1", "cell": {"a": 8.69, "b": 8.999, "c": 9.019, "alpha": 61.52, "beta": 61.36, "gamma": 61.99}, "sites": [["K", "1a", 0, 0, 0], ["K", "1d", 0.5, 0, 0], ["K", "1g", 0, 0.5, 0.5], ["Pb", "1c", 0, 0.5, 0], ["Pb", "1e", 0.5, 0.5, 0], ["Cl", "2i", 0.2068, 0.2834, 0.795], ["Cl", "2i", 0.2361, 0.2918, 0.2078], ["Cl", "2i", 0.2358, 0.7009, 0.7968], ["Cl", "2i", 0.2704, 0.7324, 0.2087]]}}, "values": {"formation_energy_eV_per_atom": -1.667, "energy_above_hull_meV_per_atom": 107, "cohesive_energy_eV_per_atom": 3.16, "band_gap_eV": 0.32, "gap_is_direct": false, "least_direct_gap_eV": 0.42, "density_g_per_cm3": 2.86, "volume_Å3_per_atom": 36.44, "magnetic_order": "antiferromagnetic", "kind_of_order_is_decided_in_this_method": false, "net_moment_μB_per_formula_unit": 0.0, "formation_energy_with_spin_orbit_eV_per_atom": -1.622, "band_gap_with_spin_orbit_eV": 0.32, "dimensions_of_bonding": 3, "is_polar": false, "nearest_neighbours_Å": {"Pb–Cl": 2.69, "K–Cl": 3.03}, "neighbours": {"K1 and K3": "6 Cl at 3.03 to 3.17 Å [KCl₆ octahedron, angles 75 to 105°]", "K2": "6 Cl (2 at 3.05, 2 at 3.14 and 2 at 3.19 Å) [KCl₆ octahedron, angles 74 to 106°]", "Pb1": "6 Cl (2 at 2.69, 2 at 2.72 and 2 at 2.78 Å) [PbCl₆ octahedron, angles 87 to 93°]", "Pb2": "6 Cl (2 at 2.83 and 4 at 2.95 Å) [PbCl₆ octahedron, angles 80 to 100°]", "Cl1 and Cl4": "1 Pb at 2.69 to 2.83 Å and 3 K at 3.03 to 3.14 Å", "Cl2": "2 Pb at 2.78 and 2.95 Å and 2 K at 3.15 and 3.19 Å", "Cl3": "2 Pb at 2.72 and 2.95 Å and 1 K at 3.17 Å"}, "lowest_mixture_of_other_formulas": [{"formula": "K3PbCl5", "space_group": "Pnma", "share_of_atoms": 0.346, "formation_energy_eV_per_atom": -2.026, "structure_is_by_analogy": true}, {"formula": "K2PbCl6", "space_group": "P2_1/c", "share_of_atoms": 0.346, "formation_energy_eV_per_atom": -1.598, "structure_is_from": "the Materials Project"}, {"formula": "KPb2Cl5", "space_group": "P2_1/c", "share_of_atoms": 0.308, "formation_energy_eV_per_atom": -1.688, "structure_is_from": "the Materials Project"}], "energy_above_that_mixture_meV_per_atom": 107}, "notes_on_the_results": {"notes": ["Through its 6 Cl, each Pb shares edges with 2 Pb. That count leaves out K.", "The relaxed crystal is itself among the listed phases, one from the Materials Project, and the Materials Project or the COD lists a sample in its space group.", "The magnetic order is undecided, since the lowest states are too close to rank with confidence. The spins lie 8.5 Å or more apart and hardly couple, so they would be paramagnetic at all but the lowest temperatures.", "The gap depends on the order: in r²SCAN+rVV10 and on the same k-points, another state, with a net moment of 1.0 μB per formula unit, has a gap that is 0.14 eV narrower.", "Spin–orbit coupling changes the gap by at most a third, and on average narrows the direct gaps by under a third of the least one, so the bands are taken not to be inverted by it.", "In r²SCAN+rVV10, a gap as narrow as this crystal's is often half the real one, or less.", "By the formula's charges, its Pb has a partly filled s shell, so in the real crystal those ions may split into two valences, and have no moments. In our tests the lowest forms of BaBiO₃, SrBiO₃ and BiO₂ had two Bi sites and no moments."]}, "run_times": {"relaxation_and_ground_state": ["r²SCAN+rVV10 single point, 13 runs: from 6 s (13 atoms, 48 k-points, light settings) to 17 s (26 atoms, 24 k-points, spin-polarised, light settings) on 16 vCPUs (AMD EPYC), summing to 2.8 min.", "r²SCAN+rVV10 relaxation, 4 runs (spin-polarised): from 21 s (13 atoms, 90 k-points, 2 steps) to 33 s (13 atoms, 48 k-points, 8 steps) on 16 vCPUs (AMD EPYC), summing to 1.8 min.", "r²SCAN+rVV10 single point with band energies, 3 runs (26 atoms, spin-polarised): from 19 s (18 k-points, bands at 12 k-points) to 96 s (45 k-points, bands at 69 k-points) on 16 vCPUs (AMD EPYC), summing to 3.2 min.", "r²SCAN+rVV10+SOC single point with band energies, 2 runs (26 atoms, 18 k-points): 7.3 min (bands at 12 k-points) and 75 min (with a search for the band edges over many further k-points) on 16 vCPUs (AMD EPYC).", "Together these used 24 vCPU-hours."]}}